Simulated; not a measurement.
{"formula": "Ba4CuSb3O12", "space_group": "Im-3m", "property": "Bader charges", "method": {"name": "r²SCAN, with Bader's analysis of the density", "program": "our DFT code", "known_error": "In our tests on over 100 crystals, our DFT code's and VASP's mean charges of an element differed by 0.01 e in the median, and by about 0.3 e at most, in perchlorates, where our DFT code's match a calculation with all the electrons."}, "notes": ["Sites are numbered by element in the order of the structure's list, and are given only where an element's atoms differ by 0.05 e or more.", "A Bader charge is not an oxidation state: in a salt it's usually smaller, and in an alloy it also counts how the atoms share the space.", "Our own script averages the atoms' charges, and gives any maximum of the density on a bond between two like atoms of a non-metal or metalloid to those atoms.", "Electrons between the atoms, as in an electride, count as an atom's unless the density has a maximum there.", "The values leave out spin–orbit coupling.", "The remaining notes are on the crystal's structure and ground state.", "r²SCAN binds monovalent Cu in oxides too weakly against divalent Cu and the metal, by about 0.1 eV for each Cu atom in our test against measurement. So it makes Cu₂O unstable against CuO and Cu, though the real one is stable.", "Without a U, r²SCAN can turn an insulating oxide or halide with moments into a metal.", "r²SCAN can give a metal moments that are too large, or that the real one lacks, and can choose the wrong order."], "caution": "The crystal's structure or ground state is in some doubt; see the notes after the results.", "structure": {"cell": {"a": 8.258}, "sites": [["Ba", "8c", 0.25, 0.25, 0.25], ["Cu", "2a", 0, 0, 0], ["Sb", "6b", 0, 0.5, 0.5], ["O", "12d", 0.25, 0, 0.5], ["O", "12e", 0.2659, 0, 0]], "relaxed_in": "r²SCAN", "starting_structure": "a calculated one from the Alexandria database"}, "values": {"mean_charges_e": {"Ba": 1.6, "Cu": 0.99, "Sb": 2.91, "O": -1.34}, "charges_of_unlike_sites_e": {"O1": -1.38, "O2": -1.3}, "mean_basin_volumes_Å3": {"Ba": 21.8, "Cu": 10.3, "Sb": 9.3, "O": 13.0}}, "ground_state": {"method": "r²SCAN", "program": "our DFT code", "energy_above_hull_meV_per_atom": 2, "magnetic_order": "ferromagnetic", "kind_of_order_is_decided_in_this_method": false}, "notes_on_the_results": {"notes": ["The remaining notes are on the crystal's structure and ground state.", "The magnetic order is undecided, since no order with opposed spins was tried.", "Spin–orbit coupling takes the ground state's density of states at the Fermi level from 0.11 to 0.05 per eV per atom."]}, "run_times": {"this_property": ["Our DFT code, r²SCAN single point with Bader charges (20 atoms, 7×7×7 k-mesh, spin-polarised): 25 s on 16 vCPUs (AMD EPYC)."]}}